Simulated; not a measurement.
{"property": "XPS core-level shifts at a defect", "host": "zinc-blende GaAs", "formula": "GaAs", "space_group": "F-43m", "defect": "Zn on a site of Ga next to an interstitial Li", "symbol": "Zn_Ga–Li_i(0)", "charge": 0, "series": ["Core-level shifts of Li in zinc-blende GaAs", "Core-level shifts of Zn in zinc-blende GaAs", "Core-level shifts of the host's atoms around a guest on a site of Ga next to an interstitial Li in zinc-blende GaAs"], "method": "Every value is calculated by DFT, and not measured, in the plane-wave PAW program VASP 6.6.1. The cell has 216 sites, on a lattice from r²SCAN in our DFT code, with one mean-value k-point, a cutoff of 410 eV, a finer grid for the density than usual and the PAW files As_GW, Ga_GW, Li_GW and Zn. The start is the lowest state of this charge in an earlier search of many sites, shapes and spins, in r²SCAN and HSE06. Its relaxation is in the meta-GGA r²SCAN, as a closed shell. That state's bonds, charges and core levels are used to choose at most three atoms, within 5.5 Å of the defect. On that structure, r²SCAN, the screened hybrid HSE06 and the GGA PBEsol give each one's binding energy as the difference of two total energies (ΔSCF), without and with a whole core hole. Its electron leaves the cell, the valence electrons relax, and the atoms and the other core electrons are held. The hole has no spin, and there is no spin–orbit coupling. Such an energy holds a constant of the PAW file, so only its shift is given, from a reference in the same supercell. Our own code aligns each cell with the perfect one by its far atoms' core levels, and takes out the potential of a charged defect's images, as Kumagai and Oba's point charges (Phys. Rev. B 89, 195205) in the crystal's calculated static permittivity. Bader charges are from critic2, with the smooth valence density summed in the whole density's basins, so they can differ from all-electron ones. The warm-ups start from neutral atoms' density, which in a charged cell draws a harmless warning from VASP's mixer (BRMIX).", "definitions": "A positive shift is to a higher binding energy. It's that between two peaks of one sample, with one Fermi level, in the limit of few defects. A defect that moves the Fermi level also moves all the peaks together, which isn't counted. A charged defect's own potential is counted, with no screening by free carriers or by a nearby defect of the other sign. The initial-state part is from the Kohn–Sham core level in the ground state, and the screening part is the rest, which is negative where the electrons screen the hole better than at the reference. The final state is the one that an SCF with a closed shell reached, and there are no satellites, widths or intensities. Few atoms lie beside a dilute defect, so a shift doesn't show that its peak could be seen. A small v is a vacancy.", "lab_check": "This method missed its lab check, whose mark was a mean miss of 25%. On 36 shifts of a host's atom with one or two known bonds changed, r²SCAN's mean miss was 0.63 eV, or 56% of the measured shifts' mean size (59% in HSE06 and 52% in PBEsol). Of the 34 that were measured at 0.3 eV or more, it gave 33 the right sign and 1 almost no shift, but it gave the smaller shift of Si–H in silicon the wrong sign. All are lines of O, C, Si, Ge or As, so no metal's line was checked, and none was measured at a lone defect in a bulk crystal. They are of the same bond at a surface, at an interface or in a film, where its strain, screening and charge differ. Our shift was too large in 13 of the 14 where our defect was charged (mostly O–H), and too small in 15 of the 22 where it was neutral. On 6 shifts between two forms of a guest, mostly in heavily doped or implanted samples, r²SCAN's mean miss was 2.55 eV (89%), with every sign right. Most of that miss is from two shifts in SiO₂ between forms of opposite charge, which it made about 2.5 times too large.", "known_error": "In our tests in r²SCAN, a cell about twice as large moved 35 shifts at 16 charged defects by a mean 0.02 eV (1.5% of their mean size) and at most 0.08, and 12 shifts at 6 neutral ones by a mean 0.04 eV (6%) and at most 0.15, at a deep defect in silicon. A cutoff of 600 eV with harder PAW files for the light elements moved 20 shifts by a mean 0.01 eV (0.7%). Like atoms' core levels in the perfect cells differ by up to 0.04 eV, and mostly by under 0.01, so a shift of under 0.1 eV means little. Searching 61 defects again, with three times the random moves, found a lower state at 7 of their 183 stable charges (4%).", "notes": ["With one k-point, atoms that should be alike beside a deep defect in silicon can differ in their places and shifts, and the most shifted of them is the one given. This host's narrow gap probably gives it the same error.", "This PAW file for As freezes the shallow 3d shell that holds the hole, which can put its shifts off, above all beside O or F. "], "lines": [{"line": "Li 1s", "atom": "Li1", "which": "the defect's own Li", "neighbours_in_r²SCAN": "4 As at 2.46 to 2.53 Å, 1 Zn at 2.79 Å and 5 Ga at 2.88 to 2.95 Å", "Bader_charge_in_r²SCAN_e": 0.84, "against": "the line of Li_Ga(-2) in the same crystal", "note": "With the hole in the reference the far atoms feel only part of the charge that they do of a hole in the perfect crystal (70% in PBEsol). So some charge may have fallen towards that hole, or another final state may lie close by, and this shift is less sure.", "shift_eV": {"r²SCAN": 2.71, "HSE06": 2.77, "PBEsol": 2.44}, "agreement_between_methods": "The three methods agree on the sign. They span 0.33 eV, or 13% of their mean size.", "parts_in_r²SCAN_eV": {"initial_state": 2.59, "screening": 0.12}, "alignment_and_images_included_in_r²SCAN_eV": 0.36, "reference_sites_in_r²SCAN": [{"neighbours": "4 As at 2.42 Å", "Bader_charge_e": 0.81}]}, {"line": "Zn 2p", "atom": "Zn2", "which": "the defect's own Zn", "neighbours_in_r²SCAN": "4 As at 2.43 to 2.50 Å and 1 Li at 2.79 Å", "Bader_charge_in_r²SCAN_e": 0.52, "against": "the line of Zn_Ga(-1) in the same crystal", "shift_eV": {"r²SCAN": 0.36, "HSE06": 0.37, "PBEsol": 0.33}, "agreement_between_methods": "The three methods agree on the sign. They span 0.04 eV, or 11% of their mean size.", "parts_in_r²SCAN_eV": {"initial_state": 0.37, "screening": -0.01}, "alignment_and_images_included_in_r²SCAN_eV": 0.18, "reference_sites_in_r²SCAN": [{"neighbours": "4 As at 2.44 Å", "Bader_charge_e": 0.55}]}, {"line": "As 3d", "atom": "As6", "which": "the As whose bonds the defect changes most, or one of several such, which is on or near a site of its own, 2.5 Å from the nearest part of the defect", "neighbours_in_r²SCAN": "3 Ga at 2.45 to 2.47 Å, 1 Li at 2.46 Å and 1 Zn at 2.50 Å", "Bader_charge_in_r²SCAN_e": -0.82, "against": "the line of As in the perfect crystal", "shift_eV": {"r²SCAN": -0.14, "HSE06": -0.14, "PBEsol": -0.12}, "agreement_between_methods": "The three methods agree on the sign. They span 0.02 eV, or 15% of their mean size.", "parts_in_r²SCAN_eV": {"initial_state": -0.15, "screening": 0.01}, "alignment_and_images_included_in_r²SCAN_eV": -0.01, "reference_sites_in_r²SCAN": [{"neighbours": "4 Ga at 2.45 Å", "Bader_charge_e": -0.67}]}], "structure_in_r²SCAN": {"shape": "One Li lies between the sites, with 4 As at 2.46 to 2.53 Å, 1 Zn at 2.79 Å and 5 Ga at 2.88 to 2.95 Å. One Zn lies on a 4-fold site of Ga, with 4 As at 2.43 to 2.50 Å and 1 Li at 2.79 Å. Those two atoms are 2.79 Å apart.", "largest_force_eV_per_Å": 0.02, "triplet_above_the_closed_shell_at_this_structure_and_k_point_eV": 1.53, "nearest_and_most_shifted_atoms": {"columns": "atom, x, y and z (Å from the defect's middle), Bader charge (e), and initial-state shift (eV; As 3d, Ga 2p, Li 1s and Zn 2p) from its own site in the perfect crystal, or for one of the defect's own atoms from its reference. The initial-state shifts of Ga are rough here, with the d shell frozen, which has moved them by up to 0.6 eV, or more than their size", "rows": ["Li1 -0.002 -1.396 -0.002 +0.84 +2.59", "Zn2 0.002 1.397 0.002 +0.52 +0.37", "As3 1.415 2.774 1.415 -0.67 -0.33", "As4 -1.412 2.772 -1.412 -0.67 -0.33", "As5 -1.448 -0.029 1.448 -0.82 -0.15", "As6 1.448 -0.030 -1.448 -0.82 -0.15", "As7 -1.434 -2.900 -1.434 -0.81 +0.14", "As8 1.437 -2.900 1.437 -0.81 +0.14", "Ga9 0.036 -1.466 -2.883 +0.63 +0.06", "Ga10 -2.883 -1.466 0.036 +0.63 +0.06", "Ga11 -0.034 -1.465 2.884 +0.63 +0.06", "Ga12 2.884 -1.465 -0.033 +0.63 +0.06", "Ga13 0.002 -4.346 0.002 +0.63 +0.14", "Ga14 -0.026 4.190 -2.820 +0.67 -0.11", "Ga15 -2.820 4.190 -0.027 +0.67 -0.11", "Ga16 0.030 4.190 2.825 +0.67 -0.11", "Ga17 -2.861 -4.334 -2.861 +0.68 +0.15", "Ga18 2.864 -4.334 2.864 +0.68 +0.14"]}, "references": {"Li_Ga(-2)": "One Li lies on a 4-fold site of Ga, with 4 As at 2.42 Å.", "Zn_Ga(-1)": "One Zn lies on a 4-fold site of Ga, with 4 As at 2.44 Å."}, "primitive_cell_Å": ["2.8340 -2.8341 0.0000", "-2.8340 0.0000 -2.8340", "2.8340 2.8341 0.0000"], "supercell_matrix": [[3, 6, 3], [3, 0, 3], [3, 0, -3]], "nearest_image_Å": 17}, "run_times": ["r²SCAN relaxation in VASP, with core levels and a triplet's single point, 3 runs (216 to 217 atoms): 802 to 1,471 s each on 16 vCPUs (AMD EPYC).", "r²SCAN relaxation of the perfect cell in VASP, with core levels (216 atoms): 655 s on 16 vCPUs (AMD EPYC).", "r²SCAN single point in VASP, and its Bader charges in critic2, 4 runs (216 to 217 atoms): 970 to 1,064 s each on 16 vCPUs (AMD EPYC).", "r²SCAN single points without a core hole and with each, in VASP, from a semilocal warm-up, 4 runs (216 to 217 atoms): 895 to 2,349 s each on 16 vCPUs (AMD EPYC, Intel Xeon).", "HSE06 single point without a core hole, in VASP, from a semilocal warm-up, 4 runs (216 to 217 atoms): 1,531 to 2,787 s each on 16 vCPUs (AMD EPYC, Intel Xeon).", "HSE06 single point with a core hole, in VASP, from a semilocal warm-up, 6 runs (216 to 217 atoms): 2,091 to 3,265 s each on 16 vCPUs (AMD EPYC, Intel Xeon).", "PBEsol single points without a core hole and with each, in VASP, from a semilocal warm-up, 4 runs (216 to 217 atoms): 403 to 1,132 s each on 16 vCPUs (AMD EPYC, Intel Xeon).", "PBEsol single point without a core hole, in VASP, from a semilocal warm-up (216 atoms): 140 s on 16 vCPUs (Intel Xeon)."]}